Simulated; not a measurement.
{"formula": "LaAu2GaSi", "space_group": "P4/nmm", "property": "optical response and colour of a metal", "method": {"name": "r²SCAN", "program": "dft", "known_error": "In our tests on 21 metals, its reflectance near 633 nm missed the measured one by 4 percentage points in the median, but by 19 to 28 in copper, TiN and AuAl₂, and in an earlier test by 38 in VN."}, "notes": ["The spectrum is that of independent particles, without local fields or spin–orbit coupling. The free electrons' damping isn't calculated, but taken as 0.1 eV. The transitions between bands are smeared by 0.1 eV, and their lifetimes, which would smooth peaks and dips, are left out.", "A reflectance is a flat surface's at normal incidence, and the colour is that of its mirror reflection in daylight. They and ε are means over polarisations. The film is free-standing and has that mean ε, and the sunlight is AM1.5G. The sphere is far smaller than the wavelength, and a value for a range is a mean over photon energy. The dip is the lowest clear local minimum from 390 to 750 nm, and its place is only rough.", "r²SCAN puts the filled d bands of Au too high, so any transitions from them begin too low, in a true metal by some tenths of an eV. r²SCAN misplaces the f levels of La, so the transitions from or to them are unreliable.", "The lowest plasmon is taken as the first energy at which ε₁ rises through zero with an ε₂ under 2, or under 5 if that zero is sharp. The strongest peak of energy loss can lie far higher. Over 8 eV ε₁ often grazes zero, so the plasmon can be many eV wide, and another zero could have counted. Its energy hasn't been tested against measurement."], "structure": {"origin_choice": 2, "cell": {"a": 4.384, "c": 10.486}, "sites": [["La", "2c", 0.25, 0.25, 0.2444], ["Au", "2a", 0.75, 0.25, 0], ["Au", "2c", 0.25, 0.25, 0.6358], ["Ga", "2b", 0.75, 0.25, 0.5], ["Si", "2c", 0.25, 0.25, 0.8686]], "relaxed_in": "r²SCAN", "starting_structure": "a guess, made by putting other elements into a known structure and scaling its cell"}, "values": {"unscreened_plasma_energy_of_free_electrons_eV": 5.18, "least_unscreened_plasma_energy_over_polarisations_eV": 4.66, "polarisation_of_plasmon_and_onset": "across c", "lowest_plasmon_eV": 13.15, "interband_onset_eV": null, "reflectance_percent": {"450 nm": 49, "550 nm": 50, "633 nm": 48, "650 nm": 48}, "permittivity_at_633_nm": {"ε1": 2.8, "ε2": 17}, "dip_in_reflectance": {"wavelength_nm": 720, "reflectance_percent": 45}, "interband_ε2": {"0.5 eV": 53, "0.75 eV": 27, "1 eV": 20, "1.25 eV": 16, "1.5 eV": 13, "2 eV": 17, "3 eV": 12, "5 eV": 7.2}, "colour_CIELAB": {"L*": 76, "a*": -2, "b*": 1, "C*": 2}, "sunlight_absorbed_by_an_opaque_piece_percent": 42, "daylight_through_a_10_nm_film_percent": 26, "width_of_hyperbolic_range_eV": 0.0, "absorption_of_a_small_sphere_in_water_um2_per_um3": {"400 to 700 nm": 17, "700 to 1350 nm": 8.1}, "mean_interband_ε2_from_800_to_2500_nm": 23}, "ground_state": {"method": "r²SCAN", "program": "dft", "energy_above_hull_meV_per_atom": 0, "magnetic_order": "none"}, "notes_on_the_results": {"notes": ["The free electrons' plasma energy is 5.18 eV (5.4 across c and 4.7 along c). The plasmon is given for light polarised across c, where the crystal conducts best. That polarisation's ε₁ first rises through zero at 1.58 eV, but with an ε₂ of 14 that is too damped to count as a plasmon. The lowest zero that is sharp, or has little loss, is the plasmon at 13.15 eV.", "Up to 8 eV, the mean ε₂ of the transitions between bands has a local peak of 17 at 2.2 eV. For light polarised across c, the ε₂ of the transitions between bands is already over 1 at 0.3 eV, the lowest energy that is looked at, so no onset is given. A clear window, in which it stays under 1 just above the plasmon, is looked for only where the plasmon lies under 5 eV.", "At 633 nm, depending on the polarisation, it reflects 50% across c and 45% along c, a contrast of 5 points.", "The absorption of a small sphere of it in water has no strong, clear peak between 0.5 and 5 eV, but rises to 67 μm² per μm³ by 5 eV. The sphere's plasmon needs ε₁ near −3.5 and a small ε₂.", "From 2.31 eV to 3.57 eV, ε₁ is negative for one polarisation and positive for another, and that is the widest of several such stretches. But to count as hyperbolic it has to be larger in size than ε₂ in both, and no such range is 0.05 eV wide. Within that stretch it comes nearest at 2.72 eV, where ε is −3.4 + 14i across c and 2.9 + 12i along c."]}, "run_times": {"this_property": ["r²SCAN single point with independent-particle optics (10 atoms, 294 k-points, 147-point k-mesh for the optics, 150 bands, k·p interpolation between the k-points): 85 s on 4 vCPUs (AMD EPYC)."]}}